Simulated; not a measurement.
{"formula": "Cs2AgGaCl6", "space_group": "Fm-3m", "property": "effective masses", "method": {"name": "r²SCAN+rVV10 without spin–orbit coupling or phonons, as the bare bands' conductivity masses, averaged over each edge's carriers at 300 K", "program": "The DFT code and BoltzTraP2 26.3.1", "known_error": "In our tests against HSE06 with spin–orbit coupling, r²SCAN's mean masses were 8% off for the electrons of 12 semiconductors and 13% off for the holes of nine, which were mostly too light."}, "notes": ["The distance to the next band is the least at one k-point, among the states within 0.1 eV of the edge.", "Spin–orbit coupling splits a degenerate valence top, and in our tests on nine cubic crystals made the holes' density-of-states mass 1.8 times lighter.", "The remaining notes are on the crystal's structure and ground state.", "r²SCAN+rVV10 puts Cu's and Ag's filled d levels too high, so such a compound's gap is typically 1 to 2 eV too narrow, and can close."], "values": {"electron_mass_mₑ": 0.3, "electron_density_of_states_mass_mₑ": 0.29, "effective_density_of_conduction_states_at_300_K_per_cm3": 4e+18, "conduction_bottom_at": "Γ", "distance_to_the_next_conduction_band_eV": 4.39, "hole_mass_mₑ": 0.88, "hole_density_of_states_mass_mₑ": 5.4, "effective_density_of_valence_states_at_300_K_per_cm3": 3.2e+20, "valence_top_at": "Γ", "distance_to_the_next_valence_band_eV": 0.0}, "structure": {"cell": {"a": 10.184}, "sites": [["Cs", "8c", 0.25, 0.25, 0.25], ["Ag", "4a", 0, 0, 0], ["Ga", "4b", 0.5, 0.5, 0.5], ["Cl", "24e", 0.2656, 0, 0]], "relaxed_in": "r²SCAN+rVV10", "starting_structure": "a calculated one from the Open Quantum Materials Database"}, "ground_state": {"method": "r²SCAN+rVV10", "program": "dft", "energy_above_hull_meV_per_atom": 11, "magnetic_order": "none"}, "notes_on_the_results": {"notes": ["Two bands meet at the valence top, to within 5 meV."]}, "run_times": {"this_property": ["r²SCAN+rVV10 single point with band energies, 3 runs (10 atoms, 4×4×4 k-mesh): from 8 s (bands at 1 k-point) to 14 s (bands at 52 k-points) on 4 vCPUs (Intel Xeon), summing to 34 s.", "r²SCAN+rVV10 single point with band energies, 4 runs (10 atoms, 4×4×4 k-mesh): from 7 s (bands at 86 k-points) to 13 s (bands at 320 k-points) on 16 vCPUs, summing to 38 s.", "BoltzTraP2, band interpolation and Boltzmann transport (10 atoms, 3 bands, 280 irreducible k-points): 7 s on 4 vCPUs (Intel Xeon).", "Together these used 13 vCPU-minutes."]}}